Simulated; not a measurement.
{"formula": "CaIrZnAl", "space_group": "Amm2", "property": "relaxed structure and formation energy", "method": {"name": "r²SCAN", "program": "our DFT code", "known_error": "On alloys and other crystals with few anions or none in our tests, it missed measured formation enthalpies by 0.05 eV per atom and volumes by 1.5% on average. Its competing phases and elements may have used any of our builds. Put on one zero, their energies agreed within 0.13 meV per atom in nine of ten, but about one magnetic run in fifty ended in another state."}, "notes": ["A learned potential took the relaxation's first steps, and DFT finished it. No distortion of lower symmetry was looked for, except any that an order of spins or orbitals brings, so the crystal may be unstable against one.", "The values with spin–orbit coupling rest on a further run, with no atom moved. All the others leave it out. In our tests on six compounds, our DFT code and VASP differed by 0.01 eV per atom on average in the coupling's effect on the formation energy.", "The hull is built from a list of measured and predicted phases of these elements, in the same method. Most of those were relaxed by a learned potential and then loosely by DFT, which in a few left the potential's cell as it was.", "In our tests the cohesive energies of 22 transition metals missed by 0.4 eV per atom on average, and a compound carries its elements' errors in proportion.", "The states at the Fermi level are averaged over about 0.1 eV.", "A label such as Ca1 counts that element's sites, in the structure's order.", "The formation energy is relative to fcc Ca, fcc Ir, hcp Zn and fcc Al.", "Our list of phases has no other structure of this formula, so none was compared."], "values": {"formation_energy_eV_per_atom": -0.573, "energy_above_hull_meV_per_atom": 87, "cohesive_energy_eV_per_atom": 4.14, "band_gap_eV": 0.0, "states_at_fermi_level_per_eV_per_atom": 0.38, "unenhanced_sommerfeld_coefficient_mJ_per_K2_per_mol_of_atoms": 0.9, "density_g_per_cm3": 6.87, "volume_Å3_per_atom": 19.62, "magnetic_order": "none", "formation_energy_with_spin_orbit_eV_per_atom": -0.561, "band_gap_with_spin_orbit_eV": 0.0, "states_at_fermi_level_with_spin_orbit_per_eV_per_atom": 0.41, "dimensions_of_bonding": 3, "is_polar": true, "nearest_neighbours_Å": {"Ir–Al": 2.47, "Ir–Zn": 2.56, "Ca–Ir": 2.88}, "neighbours": {"Ca1": "3 Ir (1 at 2.88 and 2 at 3.18 Å), 6 Al (2 at 3.20 and 4 at 3.46 Å), 4 Zn at 3.22 Å and 2 Ca at 3.80 Å", "Ca2": "3 Ir (1 at 3.02 and 2 at 3.08 Å), 4 Al at 3.26 Å, 6 Zn (2 at 3.30 and 4 at 3.38 Å) and 2 Ca at 3.80 Å", "Ir1": "4 Al at 2.51 Å, 2 Zn at 2.61 Å and 3 Ca (1 at 2.88 and 2 at 3.18 Å)", "Ir2": "2 Al at 2.47 Å, 4 Zn at 2.56 Å and 3 Ca (1 at 3.02 and 2 at 3.08 Å)", "Zn": "3 Ir (2 at 2.56 and 1 at 2.61 Å), 1 Zn at 2.73 Å, 2 Al at 2.86 Å and 5 Ca (2 at 3.22, 1 at 3.30 and 2 at 3.38 Å)", "Al": "3 Ir (1 at 2.47 and 2 at 2.51 Å), 1 Al at 2.76 Å, 2 Zn at 2.86 Å and 5 Ca (1 at 3.20, 2 at 3.26 and 2 at 3.46 Å)"}, "lowest_mixture_of_other_formulas": [{"formula": "CaZn2", "space_group": "Imma", "share_of_atoms": 0.375, "formation_energy_eV_per_atom": -0.318, "structure_is_from": "the Materials Project"}, {"formula": "CaIrAl", "space_group": "P4/nmm", "share_of_atoms": 0.375, "formation_energy_eV_per_atom": -0.751, "structure_is_from": "our own calculations"}, {"formula": "IrAl", "space_group": "Pm-3m", "share_of_atoms": 0.25, "formation_energy_eV_per_atom": -1.037, "structure_is_from": "the Materials Project"}], "energy_above_that_mixture_meV_per_atom": 87}, "structure": {"cell": {"a": 7.201, "b": 4.104, "c": 10.621}, "sites": [["Ca", "2a", 0, 0, 0], ["Ca", "2b", 0.5, 0, 0.1146], ["Ir", "2a", 0, 0, 0.271], ["Ir", "2b", 0.5, 0, 0.8307], ["Zn", "4c", 0.3104, 0, 0.3972], ["Al", "4c", 0.1916, 0, 0.7285]], "relaxed_in": "r²SCAN", "before_relaxation": {"source": "a calculated one from the Open Quantum Materials Database", "space_group": "Amm2", "cell": {"a": 7.243, "b": 4.116, "c": 10.578}, "sites": [["Ca", "2a", 0, 0, 0], ["Ca", "2b", 0.5, 0, 0.1196], ["Ir", "2a", 0, 0, 0.2716], ["Ir", "2b", 0.5, 0, 0.8341], ["Zn", "4c", 0.3079, 0, 0.406], ["Al", "4c", 0.1932, 0, 0.726]]}}, "notes_on_the_results": {"notes": ["No lower state came from starting with parallel or opposed spins."]}, "run_times": {"relaxation_and_ground_state": ["The learned potential PET-MAD, first guess at the structure, which DFT may not use (8 atoms): 17 s on 4 vCPUs (AMD EPYC).", "Our DFT code, r²SCAN single point, 8 runs (8 atoms): from 11 s (240 k-points, light settings) to 42 s (240 k-points, spin-polarised, light settings) on 4 vCPUs (Intel Xeon), summing to 3.8 min.", "Our DFT code, r²SCAN single point, 4 runs (16 atoms, spin-polarised, light settings): from 17 s (120 k-points) to 24 s (150 k-points) on 16 vCPUs (Intel Xeon), summing to 77 s.", "Our DFT code, r²SCAN relaxation, 2 runs (8 atoms): 12 s (240 k-points, 4 steps) and 18 s (540 k-points, 5 steps) on 16 vCPUs (Intel Xeon).", "Our DFT code, r²SCAN single point with band energies (8 atoms, 288 k-points, bands at 244 k-points): 31 s on 16 vCPUs (Intel Xeon).", "Our DFT code, r²SCAN single point with density of states (8 atoms, 108 k-points, 864-point k-mesh for the density of states): 27 s on 4 vCPUs (Intel Xeon).", "Our DFT code, r²SCAN+SOC single point with density of states (8 atoms, 108 k-points, 864-point k-mesh for the density of states): 38 s on 16 vCPUs (Intel Xeon).", "Together these used 65 vCPU-minutes."]}}